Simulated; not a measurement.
{"material": "amorphous Si₀.₆Ge₀.₄O₂ on monolayer MoS₂", "family": "amorphous insulators on monolayer channels", "design": {"channel": "MoS2", "host": "Si", "guest": "Ge", "share": 0.4, "nitrogen": 0}, "what": "one periodic stack of amorphous Si₀.₆Ge₀.₄O₂ and monolayer MoS₂, with two interfaces", "formula": "Mo12Ge17H8O88S24Si25", "method": "A stack is periodic, with one perfect trigonal prismatic sheet of 12 formula units between the two faces of a film of the insulator. The film was melted and quenched alone by the learned potential PET-MAD, with every mass set to 25 u, and four hydrogens on each face, which extra anions balance (two H₂O in an oxide). Restraints kept it within 21 Å, the anions apart, and each hydrogen on an anion near its face. That potential, with D3's dispersion, laid the sheet on the film and set the stack's height. Then r²SCAN+rVV10 relaxed its atoms for up to about eight steps at Γ, and r²SCAN at one other k-point lined up the sheet and the film's middle by the potentials at their atoms. The insulator's edges are medians over 6 cells of the glass alone, which PET-MAD quenched and r²SCAN relaxed. They are from PBE0 with 1/ε∞ of exact exchange, in one snapshot of PET-MAD's zero-point and 300 K vibrations. The sheet is cut from the 2H crystal, as r²SCAN+rVV10 relaxes that. Its edges are the free sheet's in HSE06, each moved as spin–orbit coupling moves r²SCAN's. The code is our DFT code, but for the crystal, the spin–orbit shifts and the glass's ε∞, which are VASP's. VASP is version 6.6.1, in our patched build r9 for the channel, and its unpatched build for the permittivity. Stacks and cells of the glass are tested by their structures, with limits of our own, and those that fail are left out of the means. A stack fails if its film flew apart in the melt, if its film is polarised, if it holds a molecule of N₂, or if it partly crystallised. A cell of the glass fails for either of the last two reasons, and also counts as partly crystallised if neighbouring cations' bond-order vectors q₆ overlap by over 0.5 on average. One with a bond between two anions is also run in r²SCAN on 2×2×2 k-points, and fails unless it has a gap of at least 0.5 eV there. Any that fail several tests are counted under only one. The method's own check against measurements was made without these tests. A film counts as polarised if its ions' formal charges, such as −2 for O, add up to a dipole of over 15 e Å, or if its potential varies by over 1 eV with depth. That potential is r²SCAN's at the atoms, less the bulk glass's, averaged over each of six layers 3 Å deep, and without the part that the two surfaces share in the median of this design's films.", "check_against_measurements": {"summary": "This method failed its check, against 20 barriers for holes by photoemission on MoS₂ and WS₂ of one or more layers. A change of insulator was 1.31 eV off (root mean square), where 0.5 was allowed and predicting no change gives 1.28. The values were 1.0 eV off, and the worst, one each of TiO₂ and ZnO, 2.5 eV. Three changes of channel on silica were 0.95 eV off, against 0.57. Six conduction edges by internal photoemission were from 0.4 eV too low to 1.4 eV too high. These figures are from before hydrogen was tethered to the anions in the melt. The channel's gap, which the barrier for electrons subtracts, is unchecked, as are the density, the permittivity and the bonds.", "properties": {}}, "caveats": ["A stack has a gap if r²SCAN gives it over 0.3 eV at its one k-point. The others are averaged in, and the mean is unsound if they are the majority.", "By our own rule, a cell is partly crystallised if its cations' strongest Bragg peak is over half a perfect crystal's. Glassy ones have 0.15 to 0.4 of it, and some lie between.", "The hybrid's gaps of these glasses can miss those of real films by about 2 eV either way. Silica's is 9.9 eV against a measured 8.9 (Afanas'ev and Stesmans, 2000).", "The quick quench leaves defects in some films, such as molecules of water, or silicon with under four anions."], "caution": "Some of these results are doubtful; see the notes after them.", "against_photoemission": "This very pair wasn't compared. In the check's SiO₂ on monolayer MoS₂, the insulator's conduction edge over the channel's valence edge is 1.41 eV above one group's measured value. In the check's SiO₂ on multilayer MoS₂, the insulator's conduction edge over the channel's valence edge is 0.97 eV above one group's measured value. This design may miss by another amount.", "this_stack": {"electron_barrier_ev": 2.037, "hole_barrier_ev": 4.417, "r2scan_gap_at_one_k_point_ev": 2.133}, "mean_of_all_stacks": {"electron_barrier_ev": 1.994, "hole_barrier_ev": 4.46, "percent_with_a_gap": 100.0}, "stacks_in_the_mean": "3 of 16", "partly_crystallised": false, "strongest_bragg_peak_of_the_cations": 0.227, "closest_pair_across_without_hydrogen": {"atoms": "S–O", "angstrom": 2.99}, "hydrogens_on_no_anion": 0, "oxygens_with_two_or_more_hydrogens": 0, "silicons_with_under_four_anions": 0, "quench_ps": 14.1, "structure_from_learned_potential": {"lattice_angstrom": [[11.0, 0.0, 0.0], [-5.5, 9.526, 0.0], [0.0, 0.0, 28.037]], "sites_fractional": [["Mo", 0.1596, 0.6588, 0.0599], ["S", 0.8265, 0.3258, 0.0038], ["S", 0.8268, 0.327, 0.1148], ["Mo", 0.326, 0.9932, 0.0608], ["S", 0.9931, 0.6596, 0.0041], ["S", 0.9904, 0.657, 0.114], ["Mo", 0.1599, 0.1605, 0.0601], ["S", 0.826, 0.826, 0.0043], ["S", 0.826, 0.8265, 0.1151], ["Mo", 0.3265, 0.4929, 0.06], ["S", 0.9936, 0.1602, 0.0042], ["S", 0.9927, 0.1606, 0.1151], ["Mo", 0.4931, 0.826, 0.0603], ["S", 0.1606, 0.4933, 0.0043], ["S", 0.1596, 0.4924, 0.1152], ["Mo", 0.493, 0.3265, 0.0601], ["S", 0.1605, 0.9935, 0.0048], ["S", 0.1585, 0.9934, 0.1157], ["Mo", 0.6595, 0.6592, 0.0598], ["S", 0.3269, 0.3267, 0.0046], ["S", 0.3268, 0.3271, 0.1156], ["Mo", 0.827, 0.9931, 0.0596], ["S", 0.4929, 0.6596, 0.0048], ["S", 0.4933, 0.6595, 0.1155], ["Mo", 0.6602, 0.16, 0.0595], ["S", 0.3257, 0.8272, 0.0055], ["S", 0.3259, 0.8258, 0.116], ["Mo", 0.8248, 0.4914, 0.059], ["S", 0.4918, 0.1592, 0.0049], ["S", 0.4942, 0.1606, 0.1157], ["Mo", 0.9923, 0.8262, 0.0597], ["S", 0.6583, 0.4921, 0.0042], ["S", 0.6602, 0.4933, 0.1151], ["Mo", 0.9932, 0.3267, 0.0594], ["S", 0.6599, 0.992, 0.0048], ["S", 0.6617, 0.9947, 0.1147], ["O", 0.3747, 0.1969, 0.8319], ["Ge", 0.2267, 0.1465, 0.2704], ["O", 0.446, 0.824, 0.9113], ["O", 0.5887, 0.9431, 0.5131], ["Si", 0.7735, 0.0032, 0.8107], ["O", 0.753, 0.6341, 0.479], ["Si", 0.5315, 0.5655, 0.7556], ["Si", 0.4976, 0.5652, 0.5779], ["O", 0.1339, 0.7421, 0.4795], ["O", 0.5186, 0.145, 0.773], ["Si", 0.9035, 0.3873, 0.5359], ["Si", 0.068, 0.0334, 0.6435], ["Si", 0.9076, 0.7179, 0.3701], ["Si", 0.8011, 0.5095, 0.3229], ["O", 0.4287, 0.1001, 0.3424], ["O", 0.4579, 0.6444, 0.7296], ["O", 0.5796, 0.772, 0.4493], ["Ge", 0.128, 0.8763, 0.4476], ["Si", 0.9721, 0.7626, 0.6085], ["O", 0.1379, 0.1676, 0.2226], ["Si", 0.1812, 0.8482, 0.2551], ["Si", 0.3144, 0.2736, 0.7967], ["O", 0.9, 0.2929, 0.3737], ["O", 0.5022, 0.6742, 0.538], ["O", 0.8428, 0.7267, 0.6453], ["Ge", 0.2073, 0.2316, 0.3796], ["O", 0.0477, 0.3174, 0.7579], ["O", 0.0571, 0.5189, 0.4218], ["O", 0.901, 0.4678, 0.293], ["O", 0.0686, 0.7979, 0.3904], ["O", 0.3006, 0.9752, 0.6899], ["O", 0.2408, 0.9607, 0.784], ["Si", 0.498, 0.9534, 0.2552], ["Ge", 0.6657, 0.4775, 0.512], ["Ge", 0.4098, 0.6824, 0.3105], ["O", 0.8269, 0.5457, 0.3809], ["O", 0.3709, 0.5785, 0.2641], ["Si", 0.8192, 0.7552, 0.7925], ["O", 0.7697, 0.8549, 0.52], ["O", 0.0652, 0.9988, 0.7006], ["O", 0.059, 0.4902, 0.5146], ["Si", 0.6096, 0.8086, 0.5059], ["O", 0.3039, 0.1529, 0.5544], ["O", 0.875, 0.7152, 0.7442], ["O", 0.9158, 0.7394, 0.5545], ["Ge", 0.7813, 0.6126, 0.6944], ["O", 0.0672, 0.4123, 0.8488], ["O", 0.6427, 0.3858, 0.3124], ["O", 0.5745, 0.0707, 0.6845], ["O", 0.0974, 0.9229, 0.6148], ["O", 0.0409, 0.6647, 0.6202], ["O", 0.2924, 0.2076, 0.7433], ["O", 0.0874, 0.0578, 0.3968], ["O", 0.627, 0.1123, 0.9074], ["O", 0.3945, 0.7983, 0.6688], ["O", 0.8514, 0.9166, 0.7965], ["Ge", 0.5056, 0.0481, 0.3871], ["Si", 0.1356, 0.5979, 0.4705], ["Ge", 0.946, 0.4942, 0.6419], ["Ge", 0.7889, 0.0234, 0.6481], ["O", 0.3971, 0.8764, 0.4069], ["O", 0.8848, 0.1661, 0.6852], ["O", 0.3492, 0.4162, 0.5785], ["O", 0.5558, 0.1759, 0.4315], ["O", 0.1608, 0.9675, 0.282], ["O", 0.8451, 0.0517, 0.4234], ["O", 0.9204, 0.0048, 0.6221], ["O", 0.4772, 0.8623, 0.3043], ["Ge", 0.4407, 0.1346, 0.5816], ["O", 0.172, 0.2498, 0.8219], ["Si", 0.0613, 0.4146, 0.3828], ["Ge", 0.6846, 0.0963, 0.5453], ["Si", 0.0692, 0.5429, 0.287], ["O", 0.6207, 0.5274, 0.5661], ["O", 0.7992, 0.4736, 0.6731], ["O", 0.4268, 0.9775, 0.8475], ["Ge", 0.422, 0.2089, 0.4493], ["Ge", 0.2184, 0.0297, 0.73], ["Si", 0.9184, 0.984, 0.389], ["O", 0.0767, 0.7974, 0.2096], ["O", 0.1059, 0.4893, 0.2384], ["O", 0.2845, 0.0334, 0.4578], ["O", 0.8674, 0.6808, 0.3124], ["O", 0.5953, 0.1217, 0.2657], ["O", 0.8432, 0.8157, 0.3867], ["Ge", 0.6453, 0.1328, 0.741], ["O", 0.5829, 0.1794, 0.5446], ["O", 0.658, 0.0656, 0.3636], ["Si", 0.0471, 0.2851, 0.8144], ["O", 0.8935, 0.7227, 0.8366], ["O", 0.8951, 0.1551, 0.8294], ["O", 0.2973, 0.6341, 0.4641], ["O", 0.4061, 0.2233, 0.2566], ["O", 0.7997, 0.2943, 0.7411], ["O", 0.3436, 0.9156, 0.2371], ["O", 0.9901, 0.8876, 0.4744], ["Ge", 0.5114, 0.7372, 0.6761], ["O", 0.5136, 0.6336, 0.6299], ["O", 0.799, 0.4394, 0.5175], ["O", 0.6572, 0.9332, 0.8528], ["O", 0.6851, 0.8737, 0.682], ["O", 0.6059, 0.5265, 0.7123], ["O", 0.4181, 0.4385, 0.7878], ["Si", 0.8189, 0.1246, 0.3754], ["Si", 0.5423, 0.9627, 0.8793], ["O", 0.3691, 0.2837, 0.4048], ["O", 0.5727, 0.9094, 0.2144], ["Si", 0.8599, 0.7794, 0.5073], ["O", 0.2139, 0.2419, 0.318], ["O", 0.4068, 0.9777, 0.6073], ["Ge", 0.4242, 0.7367, 0.4223], ["O", 0.1481, 0.7144, 0.2889], ["O", 0.686, 0.0128, 0.766], ["O", 0.6495, 0.664, 0.7937], ["Ge", 0.5251, 0.214, 0.2949], ["O", 0.1293, 0.5015, 0.3337], ["O", 0.5038, 0.3487, 0.4895], ["O", 0.8434, 0.2234, 0.5203], ["O", 0.4547, 0.264, 0.6234], ["O", 0.8889, 0.0541, 0.3407], ["O", 0.1845, 0.1949, 0.632], ["O", 0.0293, 0.4457, 0.6842], ["O", 0.9052, 0.3807, 0.5939], ["O", 0.1519, 0.3447, 0.4008], ["Si", 0.9412, 0.3065, 0.7168], ["Si", 0.3907, 0.0672, 0.8109], ["Si", 0.3195, 0.2652, 0.5973], ["O", 0.4155, 0.6445, 0.3698], ["Si", 0.4189, 0.9556, 0.6639], ["O", 0.6938, 0.0424, 0.6028], ["H", 0.6732, 0.9541, 0.2157], ["H", 0.1247, 0.2467, 0.2286], ["H", 0.2068, 0.5174, 0.2394], ["H", 0.0642, 0.7156, 0.1928], ["H", 0.152, 0.5008, 0.8455], ["H", 0.8912, 0.7631, 0.8668], ["H", 0.4922, 0.7792, 0.9261], ["H", 0.7242, 0.146, 0.9145]]}, "structure_after_r2scan": {"lattice_angstrom": [[11.0, 0.0, 0.0], [-5.5, 9.526, 0.0], [0.0, 0.0, 28.037]], "sites_fractional": [["Mo", 0.1701, 0.6571, 0.0625], ["S", 0.836, 0.3237, 0.0061], ["S", 0.8362, 0.3239, 0.1177], ["Mo", 0.3361, 0.9909, 0.0631], ["S", 0.0036, 0.6576, 0.0067], ["S", 0.0019, 0.6554, 0.1171], ["Mo", 0.1701, 0.158, 0.0625], ["S", 0.8371, 0.8239, 0.0064], ["S", 0.8368, 0.8247, 0.118], ["Mo", 0.3365, 0.4908, 0.0624], ["S", 0.004, 0.158, 0.0063], ["S", 0.0028, 0.1581, 0.1177], ["Mo", 0.5028, 0.8244, 0.0626], ["S", 0.1704, 0.4914, 0.0065], ["S", 0.1697, 0.4899, 0.118], ["Mo", 0.5028, 0.3241, 0.0627], ["S", 0.1704, 0.9912, 0.0069], ["S", 0.1694, 0.9917, 0.1184], ["Mo", 0.6701, 0.6578, 0.0623], ["S", 0.3367, 0.3242, 0.0068], ["S", 0.3363, 0.3244, 0.1184], ["Mo", 0.8374, 0.991, 0.0619], ["S", 0.5032, 0.6581, 0.0068], ["S", 0.5034, 0.6577, 0.1182], ["Mo", 0.6697, 0.1577, 0.062], ["S", 0.3353, 0.8247, 0.0076], ["S", 0.3361, 0.8235, 0.1187], ["Mo", 0.8353, 0.4898, 0.0619], ["S", 0.5016, 0.157, 0.007], ["S", 0.5039, 0.1577, 0.1185], ["Mo", 0.0035, 0.8246, 0.0624], ["S", 0.6686, 0.4903, 0.0066], ["S", 0.6699, 0.4911, 0.118], ["Mo", 0.003, 0.3243, 0.0619], ["S", 0.6697, 0.9902, 0.0066], ["S", 0.672, 0.9922, 0.1171], ["O", 0.378, 0.1995, 0.8301], ["Ge", 0.2131, 0.1415, 0.2728], ["O", 0.4522, 0.8298, 0.9104], ["O", 0.5862, 0.944, 0.5118], ["Si", 0.7766, 0.0064, 0.8086], ["O", 0.7502, 0.6363, 0.4779], ["Si", 0.535, 0.5688, 0.755], ["Si", 0.499, 0.5667, 0.5773], ["O", 0.1319, 0.743, 0.4793], ["O", 0.5209, 0.1484, 0.7706], ["Si", 0.9002, 0.3874, 0.5347], ["Si", 0.0704, 0.0335, 0.6422], ["Si", 0.9001, 0.7161, 0.371], ["Si", 0.7915, 0.5074, 0.3241], ["O", 0.4203, 0.0998, 0.344], ["O", 0.4631, 0.6501, 0.7294], ["O", 0.5752, 0.7709, 0.4486], ["Ge", 0.125, 0.876, 0.447], ["Si", 0.9725, 0.763, 0.6069], ["O", 0.1204, 0.1523, 0.2244], ["Si", 0.1645, 0.8456, 0.2576], ["Si", 0.317, 0.276, 0.7952], ["O", 0.8924, 0.2904, 0.3741], ["O", 0.5019, 0.6755, 0.5376], ["O", 0.8442, 0.7287, 0.6439], ["Ge", 0.2006, 0.2317, 0.3808], ["O", 0.0518, 0.3171, 0.7547], ["O", 0.048, 0.5159, 0.4231], ["O", 0.8912, 0.4647, 0.2948], ["O", 0.0623, 0.7957, 0.3903], ["O", 0.3044, 0.978, 0.6884], ["O", 0.2449, 0.9635, 0.7824], ["Si", 0.4801, 0.9506, 0.2553], ["Ge", 0.6654, 0.479, 0.5106], ["Ge", 0.3954, 0.6808, 0.3103], ["O", 0.8188, 0.5443, 0.3822], ["O", 0.3597, 0.5755, 0.2645], ["Si", 0.8241, 0.7592, 0.7908], ["O", 0.768, 0.857, 0.519], ["O", 0.068, 0.9986, 0.6991], ["O", 0.0583, 0.4921, 0.5157], ["Si", 0.6074, 0.8094, 0.505], ["O", 0.3063, 0.1543, 0.5533], ["O", 0.8777, 0.7185, 0.7421], ["O", 0.9131, 0.7382, 0.5533], ["Ge", 0.7821, 0.6154, 0.693], ["O", 0.0692, 0.4172, 0.8443], ["O", 0.633, 0.3843, 0.3135], ["O", 0.579, 0.0737, 0.6825], ["O", 0.099, 0.923, 0.6128], ["O", 0.04, 0.6639, 0.6185], ["O", 0.2945, 0.2102, 0.7417], ["O", 0.0819, 0.0571, 0.3976], ["O", 0.6335, 0.117, 0.9056], ["O", 0.3989, 0.8013, 0.6676], ["O", 0.8545, 0.9199, 0.794], ["Ge", 0.4989, 0.0457, 0.3872], ["Si", 0.1316, 0.5975, 0.4708], ["Ge", 0.9427, 0.4939, 0.6404], ["Ge", 0.7915, 0.0239, 0.6463], ["O", 0.3901, 0.8747, 0.4076], ["O", 0.8871, 0.1685, 0.6824], ["O", 0.3508, 0.4177, 0.578], ["O", 0.5522, 0.175, 0.4315], ["O", 0.1495, 0.9647, 0.2875], ["O", 0.839, 0.0508, 0.4241], ["O", 0.9236, 0.0062, 0.6203], ["O", 0.4599, 0.8604, 0.3049], ["Ge", 0.4431, 0.1364, 0.5807], ["O", 0.1743, 0.2519, 0.8201], ["Si", 0.0534, 0.4128, 0.3837], ["Ge", 0.6851, 0.0966, 0.544], ["Si", 0.0593, 0.5403, 0.288], ["O", 0.6218, 0.5287, 0.565], ["O", 0.7982, 0.4749, 0.6724], ["O", 0.4339, 0.9822, 0.8457], ["Ge", 0.419, 0.2091, 0.449], ["Ge", 0.2224, 0.0325, 0.7285], ["Si", 0.913, 0.9836, 0.3899], ["O", 0.0528, 0.7985, 0.2148], ["O", 0.0927, 0.4848, 0.2394], ["O", 0.2819, 0.0326, 0.4568], ["O", 0.8576, 0.6786, 0.3135], ["O", 0.5804, 0.1184, 0.266], ["O", 0.8372, 0.8151, 0.388], ["Ge", 0.6483, 0.1357, 0.7393], ["O", 0.5858, 0.1821, 0.544], ["O", 0.6506, 0.0608, 0.3636], ["Si", 0.0505, 0.2884, 0.8116], ["O", 0.9024, 0.7279, 0.8336], ["O", 0.8986, 0.159, 0.8267], ["O", 0.2922, 0.6313, 0.4634], ["O", 0.3927, 0.2223, 0.2588], ["O", 0.8034, 0.2964, 0.7391], ["O", 0.3255, 0.9149, 0.2381], ["O", 0.9889, 0.8893, 0.4743], ["Ge", 0.5152, 0.7398, 0.6753], ["O", 0.5165, 0.6346, 0.6295], ["O", 0.7992, 0.441, 0.5136], ["O", 0.6618, 0.9363, 0.851], ["O", 0.6893, 0.8749, 0.6806], ["O", 0.6072, 0.5294, 0.7112], ["O", 0.4211, 0.4409, 0.7866], ["Si", 0.8119, 0.1222, 0.3758], ["Si", 0.5486, 0.9671, 0.8783], ["O", 0.3629, 0.2854, 0.4061], ["O", 0.5494, 0.9016, 0.2145], ["Si", 0.8576, 0.7805, 0.5065], ["O", 0.2041, 0.2423, 0.3193], ["O", 0.409, 0.9793, 0.6058], ["Ge", 0.419, 0.7353, 0.4219], ["O", 0.1377, 0.7115, 0.2905], ["O", 0.6885, 0.0152, 0.7638], ["O", 0.6546, 0.6654, 0.793], ["Ge", 0.5137, 0.2127, 0.2958], ["O", 0.1212, 0.5007, 0.3349], ["O", 0.5028, 0.35, 0.4889], ["O", 0.8435, 0.2241, 0.5191], ["O", 0.4575, 0.2661, 0.6221], ["O", 0.8832, 0.0525, 0.3414], ["O", 0.1872, 0.195, 0.631], ["O", 0.03, 0.4471, 0.6814], ["O", 0.8925, 0.3786, 0.5927], ["O", 0.1445, 0.3438, 0.4024], ["Si", 0.944, 0.3081, 0.7144], ["Si", 0.3951, 0.0702, 0.8094], ["Si", 0.3216, 0.2666, 0.5962], ["O", 0.411, 0.645, 0.3693], ["Si", 0.4229, 0.9583, 0.6625], ["O", 0.6935, 0.0377, 0.6008], ["H", 0.6497, 0.947, 0.2118], ["H", 0.1155, 0.2376, 0.2255], ["H", 0.1933, 0.5138, 0.2389], ["H", 0.044, 0.7299, 0.1915], ["H", 0.1518, 0.5078, 0.8419], ["H", 0.9151, 0.7736, 0.8637], ["H", 0.4961, 0.7831, 0.9255], ["H", 0.7318, 0.1555, 0.912]]}, "definitions": "The barrier for holes is the channel's valence edge less the insulator's, and that for electrons is the insulator's conduction edge less the channel's. By our own rule, the glass's valence edge passes over one filled level for every 20 anions, which in oxides usually puts it 0.2 to 0.7 eV under the highest, and with nitrogen can put it further. Its conduction edge passes over up to as many empty levels that are spread over fewer than ten atoms.", "notes_on_the_results": {"caveats": ["The barriers rest on the dipoles of the film's faces, which the potential and the assumed amount of hydrogen set, and the standard errors leave that out. The potential feels no long-range field, and nothing keeps a film unpolarised. So a stack's barriers are for the film's middle, between faces whose own can differ by up to 1 eV in the stacks that count. An insulator that is grown on a sheet may meet it quite differently, and its screening of the sheet's gap isn't included."]}, "run_times": ["r²SCAN and HSE06 on the channel in our DFT code, 2 runs (3 to 12 atoms): 8 to 30 s each on 16 vCPUs (AMD EPYC, Intel Xeon).", "melt, quench and vibrations of the glass with PET-MAD, 6 runs (114 atoms): 1,279 to 2,424 s each on 4 vCPUs (AMD EPYC, Intel Xeon).", "r²SCAN relaxation of the glass in our DFT code, 6 runs (114 atoms): 92 to 279 s each on 16 vCPUs (AMD EPYC, Intel Xeon).", "levels of the glass in our DFT code, once with HSE06 and twice with dielectric-dependent PBE0, 6 runs (114 atoms): 265 to 495 s each on 16 vCPUs (AMD EPYC, Intel Xeon).", "melt and quench of the film with PET-MAD, 16 runs (138 atoms): 881 to 2,428 s each on 4 vCPUs (AMD EPYC, Intel Xeon).", "relaxation of the sheet on the film with PET-MAD and D3, 16 runs (174 atoms): 375 to 649 s each on 4 vCPUs (AMD EPYC, Intel Xeon).", "r²SCAN+rVV10 relaxation of the stack in our DFT code, 16 runs (174 atoms): 62 to 186 s each on 16 vCPUs (AMD EPYC, Intel Xeon)."]}